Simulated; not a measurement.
{"formula": "VW2Te2Se4", "space_group": "P3m1", "property": "relaxed structure and formation energy", "method": {"name": "r²SCAN+rVV10", "program": "our DFT code", "known_error": "On layered crystals in our tests, it missed measured formation enthalpies by 0.08 eV per atom and volumes by 1.9% on average. Its competing phases and elements may have used any of our builds. Put on one zero, their energies agreed within 0.13 meV per atom in nine of ten, but about one magnetic run in fifty ended in another state."}, "notes": ["The values with spin–orbit coupling rest on a further run, with no atom moved and the spins started along c. All the others leave it out. In our tests on six compounds, our DFT code and VASP differed by 0.01 eV per atom on average in the coupling's effect on the formation energy.", "The hull is built from a list of measured and predicted phases of these elements, in the same method. Most of those were relaxed by a learned potential and then loosely by DFT, which in a few left the potential's cell as it was.", "In our tests the cohesive energies of 22 transition metals missed by 0.4 eV per atom on average, and a compound carries its elements' errors in proportion.", "A label such as W1 counts that element's sites, in the structure's order.", "The formation energy is relative to bcc V, bcc W, trigonal Te and trigonal Se.", "Our list of phases has no other structure of this formula, so none was compared.", "r²SCAN+rVV10 can give a metal moments that are too large, or that the real one lacks, and can choose the wrong order."], "caution": "Some of these results are doubtful; see the notes after them.", "values": {"formation_energy_eV_per_atom": -0.494, "energy_above_hull_meV_per_atom": 97, "cohesive_energy_eV_per_atom": 4.67, "band_gap_eV": 0.0, "states_at_fermi_level_per_eV_per_atom": 0.05, "unenhanced_sommerfeld_coefficient_mJ_per_K2_per_mol_of_atoms": 0.12, "density_g_per_cm3": 7.99, "volume_Å3_per_atom": 22.84, "magnetic_order": "ferromagnetic", "kind_of_order_is_decided_in_this_method": false, "net_moment_μB_per_formula_unit": 1.0, "formation_energy_with_spin_orbit_eV_per_atom": -0.476, "band_gap_with_spin_orbit_eV": 0.0, "states_at_fermi_level_with_spin_orbit_per_eV_per_atom": 0.06, "dimensions_of_bonding": 2, "is_polar": true, "nearest_neighbours_Å": {"W–Se": 2.55, "V–Te": 2.66}, "neighbours": {"V": "6 Te at 2.66 Å [VTe₆ trigonal prism]", "W1 and W2": "6 Se at 2.55 Å and 6 W at 3.38 Å [WSe₆ trigonal prism]", "Te1 and Te2": "3 V at 2.66 Å", "Se1, Se2, Se3 and Se4": "3 W at 2.55 Å"}, "shortest_distances_of_other_pairs_Å": {"V–V": 3.38}, "lowest_mixture_of_other_formulas": [{"formula": "WSe2", "space_group": "P6_3/mmc", "share_of_atoms": 0.667, "formation_energy_eV_per_atom": -0.614, "structure_is_from": "the Materials Project"}, {"formula": "VTe2", "space_group": "Pa-3", "share_of_atoms": 0.333, "formation_energy_eV_per_atom": -0.547, "structure_is_by_analogy": true}], "energy_above_that_mixture_meV_per_atom": 97}, "structure": {"cell": {"a": 3.379, "c": 20.789}, "sites": [["V", "1a", 0, 0, 0], ["W", "1a", 0, 0, 0.3579], ["W", "1b", "1/3", "2/3", 0.6708], ["Te", "1b", "1/3", "2/3", 0.0867], ["Te", "1b", "1/3", "2/3", 0.9133], ["Se", "1a", 0, 0, 0.5921], ["Se", "1a", 0, 0, 0.7496], ["Se", "1b", "1/3", "2/3", 0.2791], ["Se", "1b", "1/3", "2/3", 0.4367]], "relaxed_in": "r²SCAN+rVV10", "before_relaxation": {"source": "a calculated one from the Alexandria database", "space_group": "P3m1", "cell": {"a": 3.389, "c": 22.541}, "sites": [["V", "1a", 0, 0, 0], ["W", "1a", 0, 0, 0.3562], ["W", "1b", "1/3", "2/3", 0.6727], ["Te", "1b", "1/3", "2/3", 0.0813], ["Te", "1b", "1/3", "2/3", 0.9188], ["Se", "1a", 0, 0, 0.5991], ["Se", "1a", 0, 0, 0.7463], ["Se", "1b", "1/3", "2/3", 0.2827], ["Se", "1b", "1/3", "2/3", 0.4298]]}}, "notes_on_the_results": {"notes": ["DFT reaches this structure both by itself and after a learned potential has taken the relaxation's first steps. No distortion of lower symmetry was looked for, except any that an order of spins or orbitals brings, so the crystal may be unstable against one.", "The states at the Fermi level are averaged over about 0.1 eV. Its bands overlap so little that this average may be what gives it most of them, so they and the Sommerfeld coefficient are only rough.", "Through its 6 Te, V shares edges with 6 V. Through its 6 Se, each W shares edges with 6 W.", "The strongest bonds, judged by their lengths, form layers, and the shortest contact between those is Se–Se at 3.77 Å.", "The magnetic order is undecided, since the lowest states are too close to rank with confidence.", "The V ions lie on a symmetry axis and, by a rough count from the net moment, may have their d level partly filled, and no run started from a Jahn–Teller distortion that alternates from ion to ion. So r²SCAN+rVV10 could have missed a gap that needs such a distortion, or an order of the orbitals or charges.", "It has no gap, as the valence and conduction bands overlap, by at least 0.05 eV.", "With spin–orbit coupling it has no gap, as the valence and conduction bands, of both spins together, overlap by at least 0.15 eV. Without it there is none, as they overlap by at least 0.05 eV. The two overlaps come from different k-points, so a change in them needn't all be the coupling's.", "Its bands, in r²SCAN+rVV10, touch or overlap only slightly, and that functional can close a real gap."]}, "run_times": {"relaxation_and_ground_state": ["The learned potential PET-OMat, first guess at the structure, which DFT may not use (9 atoms): 9 s on 4 vCPUs (Intel Xeon).", "Our DFT code, r²SCAN+rVV10 single point, 6 runs (9 atoms): from 12 s (49 k-points, spin-polarised) to 33 s (216 k-points, spin-polarised, light settings) on 4 vCPUs (AMD EPYC), summing to 2.2 min.", "Our DFT code, r²SCAN+rVV10 single point, 13 runs (spin-polarised, light settings): from 7 s (9 atoms, 242 k-points) to 2.0 min (36 atoms, 72 k-points) on 16 vCPUs, summing to 7.1 min.", "Our DFT code, r²SCAN+rVV10 relaxation, 8 runs (spin-polarised): from 10 s (9 atoms, 144 k-points, 2 steps) to 72 s (18 atoms, 121 k-points, 7 steps) on 16 vCPUs (AMD EPYC), summing to 4.2 min.", "Our DFT code, r²SCAN+rVV10 single point with band energies, 4 runs (9 atoms, 450 k-points, spin-polarised): from 9 s (bands at 16 k-points) to 64 s (bands at 349 k-points) on 16 vCPUs (AMD EPYC), summing to 2.0 min.", "Our DFT code, r²SCAN+rVV10 single point with density of states (9 atoms, 144 k-points, 1,152-point k-mesh for the density of states, spin-polarised): 24 s on 16 vCPUs (AMD EPYC).", "Our DFT code, r²SCAN+rVV10+SOC single point with density of states (9 atoms, 144 k-points, 1,152-point k-mesh for the density of states): 47 s on 16 vCPUs (AMD EPYC).", "Our DFT code, r²SCAN+rVV10+SOC single point with band energies (9 atoms, 144 k-points, bands at 15 k-points): 18 s on 16 vCPUs (AMD EPYC).", "Together these used 4.1 vCPU-hours."]}}